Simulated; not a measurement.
{"formula": "GdPt2AlSi", "space_group": "P4/nmm", "property": "plasma frequency and Fermi velocity", "method": {"name": "r²SCAN", "program": "The DFT code and BoltzTraP2 26.3.1", "known_error": "In our tests on 28 metals, its plasma frequencies missed the measured ones by 13% in the median and were mostly too high, most of all in the magnets Fe and FeSn, at 1.7 and 2.6 times the measured."}, "notes": ["BoltzTraP2 interpolated the bands from 13662 irreducible k-points. The sums over the Fermi surface are at 300 K, without spin–orbit coupling. The plasma frequency is Drude's, unscreened. All electrons are taken to have one mean free path λ, which isn't calculated. Correlations that make electrons heavier are left out.", "These are the figures of the magnetic order that is given, and can change much with that order.", "The remaining notes are on the crystal's structure and ground state.", "r²SCAN can choose the wrong magnetic order in a metal."], "caution": "The crystal's structure or ground state is in some doubt; see the notes after the results.", "values": {"plasma_frequency_eV": 4.11, "rms_fermi_velocity_1e5_m_per_s": 4.64, "resistivity_times_mean_free_path_1e-16_ohm_m2": 14.6, "lowest_plasma_frequency_eV": 3.25, "highest_plasma_frequency_eV": 4.48, "resistivity_times_mean_free_path_along_best_axis_1e-16_ohm_m2": 12.3, "resistivity_times_mean_free_path_along_worst_axis_1e-16_ohm_m2": 23.3}, "structure": {"origin_choice": 2, "cell": {"a": 4.174, "c": 10.25}, "sites": [["Gd", "2c", 0.25, 0.25, 0.2471], ["Pt", "2a", 0.75, 0.25, 0], ["Pt", "2c", 0.25, 0.25, 0.6409], ["Al", "2b", 0.75, 0.25, 0.5], ["Si", "2c", 0.25, 0.25, 0.871]], "relaxed_in": "r²SCAN", "starting_structure": "a calculated one from the Open Quantum Materials Database"}, "ground_state": {"method": "r²SCAN", "program": "dft", "energy_above_hull_meV_per_atom": 0, "magnetic_order": "antiferromagnetic"}, "notes_on_the_results": {"notes": ["The plasma frequency is 4.48 eV in the ab plane and 3.25 along c, with a root mean square of 4.11. On their own k-mesh, these sums have 0.54 states per eV and atom at the Fermi level.", "The resistivity times λ is 12.3 × 10⁻¹⁶ Ω m² in the ab plane and 23.3 along c, with a harmonic mean of 14.6.", "The remaining notes are on the crystal's structure and ground state.", "In its magnetic order, a distortion strains the crystal by up to 0.2%, which is averaged out in the structure that is given."]}, "run_times": {"this_property": ["r²SCAN single point with band energies, 76 runs (20 atoms, 288 k-points, spin-polarised): from 33 s (bands at 120 k-points) to 5.9 min (bands at 324 k-points) on 16 vCPUs, summing to 2.3 h.", "BoltzTraP2, band interpolation and Boltzmann transport, 5 runs (20 atoms, 24 bands): from 3 s (50 irreducible k-points) to 21 s (1,848 irreducible k-points) on 4 vCPUs (AMD EPYC), summing to 46 s.", "BoltzTraP2, band interpolation and Boltzmann transport, 2 runs (20 atoms, 24 bands): 78 s (4,864 irreducible k-points) and 13 min (13,662 irreducible k-points) on 32 vCPUs.", "Together these used 44 vCPU-hours."]}}